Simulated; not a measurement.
{"formula": "BaAg2Sn2", "space_group": "I4/mmm", "property": "phonon-limited electrical resistivity", "method": {"name": "An attempt at harmonic phonons and their coupling to the electrons by linear response in PBEsol, with spin–orbit coupling", "program": "dft", "known_error": "In our tests on 16 heavy metals it gave 0.6 to 1.3 times the measured resistivities, and typically 0.85 times."}, "notes": ["The second relaxation has no spin–orbit coupling.", "It's in PBEsol since the DFT code's linear response in r²SCAN doesn't take spin–orbit coupling."], "caution": "The crystal's structure or ground state is in some doubt; see the notes after the results.", "structure": {"cell": {"a": 4.85, "c": 11.504}, "sites": [["Ba", "2a", 0, 0, 0], ["Ag", "4d", 0, 0.5, 0.25], ["Sn", "4e", 0, 0, 0.3746]], "relaxed_in": "r²SCAN", "starting_structure": "a measured one from the Crystallography Open Database"}, "values": {"resistivity_300K_microohm_cm": null}, "ground_state": {"method": "r²SCAN", "program": "dft", "energy_above_hull_meV_per_atom": 0, "magnetic_order": "none"}, "notes_on_the_results": {"notes": ["No value is given. In PBEsol it has an imaginary harmonic phonon, of 1.0i meV at Γ, which is small enough to be an error of the meshes or the functional. Over the two modes of that frequency, Ag has 60% of the atoms' mean square displacement and Sn 40%. That displacement is 100% in the plane of a and b. Of the mean square motion between Ag and its nearest neighbours (Sn), 1% is along the bonds and the rest across them. The interpolated phonons have a larger imaginary one, of 1.8i meV at q = (0, 0, 0.25) in the reciprocal axes of the cell that is given, which may be a real instability or the interpolation's fault. There were 3 runs, in which the phonons' mesh, the k-points and the Fermi surface's mesh stood for supercells of the following widths. At 11, 34 and 91 Å, a calculated phonon was imaginary, at 0.6i meV. At 14, 27 and 108 Å, a calculated phonon was imaginary, at 1.3i meV. At 14, 41 and 108 Å, a calculated phonon was imaginary, at 1.0i meV. For the linear response, the crystal was first relaxed again in PBEsol, where its volume is 3.9% smaller.", "The remaining notes are on the crystal's structure and ground state.", "Learned potentials relaxed some other structures of this formula and put them higher, and DFT didn't calculate them, so one may still be lower."]}, "run_times": {"this_property": ["PBEsol single point, 2 runs (5 atoms): 3 s (75 k-points) and 8 s (864 k-points) on 4 vCPUs (AMD EPYC).", "PBEsol relaxation (5 atoms, 288 k-points, 5 steps): 9 s on 4 vCPUs (AMD EPYC).", "PBEsol+SOC DFPT electron–phonon coupling with its ground state, Boltzmann resistivity and Eliashberg equations, stopped early after an imaginary phonon, 3 runs (5 atoms): from 22 min (128 k-points, 16-point q-mesh) to 30 min (432 k-points, 16-point q-mesh) on 60 vCPUs (Intel Xeon), summing to 78 min.", "Together these used 78 vCPU-hours."]}}